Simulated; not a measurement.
{"formula": "BaTe", "space_group": "Fm-3m", "property": "an insulator's quasiparticle gap, as photoemission measures it", "method": {"name": "G₀W₀, starting from the crystal as relaxed in r²SCAN+rVV10", "program": "dft", "settings": {"start": "r²SCAN"}, "as_run": ["G₀W₀ from r²SCAN, by the DFT code, on the structure that r²SCAN+rVV10 relaxed in the DFT code, with the screening's full dependence on frequency and without spin–orbit coupling or phonons."], "by_quantity": ["band gap, least direct gap: G₀W₀ from r²SCAN"], "in_general": "One step of many-body perturbation theory corrects a starting functional's band edges for screened exchange and correlation. Excitons, phonons and spin–orbit coupling, which usually lower absorption edges, are left out. Started from r²SCAN it averaged 0.1 eV above 24 simple solids' measured gaps, and started from HSE06 0.3, scattering by 0.2. From r²SCAN, shallow filled d levels left gaps too narrow, by 1.4 eV in CuCl and 0.5 in ZnO, probably partly because our basis is incomplete. The DFT code calculates the quasiparticle levels. Our own scripts extrapolate them in plane waves and k-points, interpolate the corrections onto the crystal's denser bands, and for heavy atoms may estimate spin–orbit coupling from its effect in r²SCAN."}, "notes": ["G₀W₀ from r²SCAN, by the DFT code, on the structure that r²SCAN+rVV10 relaxed in the DFT code, with the screening's full dependence on frequency and without spin–orbit coupling or phonons."], "values": {"band_gap_by_G₀W₀_from_r²SCAN_in_eV": 3.03, "least_direct_gap_by_G₀W₀_from_r²SCAN_in_eV": 3.43, "excess_of_the_least_direct_gap_over_the_band_gap_by_G₀W₀_from_r²SCAN_in_eV": 0.41}, "structure": {"cell": {"a": 7.016}, "sites": [["Ba", "4a", 0, 0, 0], ["Te", "4b", 0.5, 0.5, 0.5]], "relaxed_in": "r²SCAN+rVV10", "starting_structure": "a measured one from the Crystallography Open Database"}, "notes_on_the_results": {"notes": ["Band gap by G₀W₀: 3.03 eV, indirect, from Γ to X. The least direct gap is 3.43 eV, at X.", "In r²SCAN without rVV10, G₀W₀'s two edge states lie 1.96 eV apart. With bare exact exchange in place of r²SCAN's exchange and correlation they would lie 7.4 eV apart, so screening takes back 4.3 eV. The quasiparticles' weights Z are 0.78 at the top and 0.81 at the bottom.", "Convergence: 128 k-points, with the screening and the empty bands cut off at 100 eV, give an unconverged 2.79 eV. Extrapolating the mesh, from 64 and 128 points, changes that by +0.02 eV. Extrapolating the basis, by runs with harder PAW files and cutoffs of up to 400 eV on a coarser mesh, and by a remainder that is fitted to higher cutoffs in small cells, changes it by +0.21 eV. The numerical error is about ±0.06 eV, mostly from the basis.", "Spin–orbit coupling narrows r²SCAN's gap by 0.26 eV, and with its effect on each edge G₀W₀ would give about 2.76 eV."], "on_the_method": {"caveats": ["The numerical error is about ±0.06 eV, mostly from the basis."], "uncertainty_of_the_calculation": {"band gap": "0.06 eV"}}}, "run_times": {"this_calculation": ["G₀W₀@r²SCAN quasiparticle energies with their ground state, 7 runs (2 atoms): from 2 s (2×2×2 k-mesh, 209 bands, 100 eV screening cutoff) to 2.1 min (2×2×2 k-mesh, 1,581 bands, 400 eV screening cutoff) on 4 vCPUs (AMD EPYC), summing to 3.3 min.", "r²SCAN+rVV10 single point with band energies (2 atoms, 5×5×5 k-mesh, bands at 9 k-points): 2 s on 4 vCPUs (AMD EPYC).", "r²SCAN single point, 2 runs (2 atoms): 2 s (5×5×5 k-mesh) and 4 s (432 k-points) on 4 vCPUs.", "r²SCAN single point with band energies, 3 runs (2 atoms, 5×5×5 k-mesh): from 2 s (bands at 6 k-points) to 3 s (bands at 12 k-points) on 4 vCPUs (Intel Xeon), summing to 8 s.", "r²SCAN+SOC single point with band energies (2 atoms, 5×5×5 k-mesh, with a search for the band edges over many further k-points): 8 s on 4 vCPUs (AMD EPYC).", "Together these used 15 vCPU-minutes."]}}